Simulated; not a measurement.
{"formula": "ScW2Mo8", "space_group": "C2/m", "property": "optical response and colour of a metal", "method": {"name": "r²SCAN", "program": "dft", "known_error": "In our tests on 21 metals, its reflectance near 633 nm missed the measured one by 4 percentage points in the median, but by 19 to 28 in copper, TiN and AuAl₂, and in an earlier test by 38 in VN."}, "notes": ["The spectrum is that of independent particles, without local fields or spin–orbit coupling. The free electrons' damping isn't calculated, but taken as 0.1 eV. The transitions between bands are smeared by 0.1 eV, and their lifetimes, which would smooth peaks and dips, are left out.", "A reflectance is a flat surface's at normal incidence, and the colour is that of its mirror reflection in daylight. They and ε are means over polarisations. The film is free-standing and has that mean ε, and the sunlight is AM1.5G. The sphere is far smaller than the wavelength, and a value for a range is a mean over photon energy.", "The lowest plasmon is taken as the first energy at which ε₁ rises through zero with an ε₂ under 2, or under 5 if that zero is sharp. The strongest peak of energy loss can lie far higher. Over 8 eV ε₁ often grazes zero, so the plasmon can be many eV wide, and another zero could have counted. Its energy hasn't been tested against measurement."], "values": {"unscreened_plasma_energy_of_free_electrons_eV": 5.42, "least_unscreened_plasma_energy_over_polarisations_eV": 4.77, "polarisation_of_plasmon_and_onset": "in the direction in which the crystal conducts best", "lowest_plasmon_eV": 11.02, "interband_onset_eV": null, "reflectance_percent": {"450 nm": 57, "550 nm": 60, "633 nm": 61, "650 nm": 62}, "permittivity_at_633_nm": {"ε1": -1.7, "ε2": 31}, "interband_ε2": {"0.5 eV": 97, "0.75 eV": 56, "1 eV": 46, "1.25 eV": 44, "1.5 eV": 38, "2 eV": 30, "3 eV": 23, "5 eV": 18}, "plasmonic_quality_−ε1/ε2_at_633_nm": 0.05, "colour_CIELAB": {"L*": 82, "a*": 0, "b*": 3, "C*": 3}, "sunlight_absorbed_by_an_opaque_piece_percent": 34, "daylight_through_a_10_nm_film_percent": 14, "width_of_hyperbolic_range_eV": 0.0, "absorption_of_a_small_sphere_in_water_um2_per_um3": {"400 to 700 nm": 9.8, "700 to 1350 nm": 3.5}, "mean_interband_ε2_from_800_to_2500_nm": 51}, "structure": {"cell": {"a": 16.231, "b": 3.169, "c": 7.097, "beta": 105.21}, "sites": [["Sc", "2a", 0, 0, 0], ["W", "4i", 0.2712, 0, 0.3611], ["Mo", "4i", 0.0909, 0, 0.4547], ["Mo", "4i", 0.1809, 0, 0.9106], ["Mo", "4i", 0.3585, 0, 0.8106], ["Mo", "4i", 0.451, 0, 0.2818]], "relaxed_in": "r²SCAN", "starting_structure": "a calculated one from the Alexandria database"}, "ground_state": {"method": "r²SCAN", "program": "dft", "energy_above_hull_meV_per_atom": 18, "magnetic_order": "none"}, "notes_on_the_results": {"notes": ["The free electrons' plasma energy is 5.42 eV (5.7 at 23° from c, 5.7 along b and 4.8 at 38° from a). The plasmon is given for light polarised in the direction in which the crystal conducts best. That polarisation's ε₁ first rises through zero at 2.03 eV, but with an ε₂ of 32 that is too damped to count as a plasmon. The lowest zero that is sharp, or has little loss, is the plasmon at 11.02 eV.", "For light polarised in the direction in which the crystal conducts best, the ε₂ of the transitions between bands is already over 1 at 0.3 eV, the lowest energy that is looked at, so no onset is given. A clear window, in which it stays under 1 just above the plasmon, is looked for only where the plasmon lies under 5 eV.", "The absorption of a small sphere of it in water has no strong, clear peak between 0.5 and 5 eV, but rises to 27 μm² per μm³ by 5 eV. The sphere's plasmon needs ε₁ near −3.5 and a small ε₂.", "From 2.68 eV to 3.67 eV, ε₁ is negative for one polarisation and positive for another, and that is the widest of several such stretches. But to count as hyperbolic it has to be larger in size than ε₂ in both, and no such range is 0.05 eV wide. Within that stretch it comes nearest at 3.08 eV, where ε is −1.5 + 23i along b and 1.6 + 23i at 32° from a."]}, "run_times": {"this_property": ["r²SCAN single point with independent-particle optics (11 atoms, 405 k-points, 186 bands, k·p interpolation between the k-points): 76 s on 16 vCPUs (AMD EPYC)."]}}